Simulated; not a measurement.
{"formula": "La5Mg2Sn", "space_group": "I4/mmm", "property": "relaxed structure and formation energy", "method": {"name": "r²SCAN", "program": "dft", "known_error": "On alloys and other crystals with few anions or none in our tests, it missed measured formation enthalpies by 0.05 eV per atom and volumes by 1.5% on average. Its competing phases and elements may have used any of our builds. Put on one zero, their energies agreed within 0.13 meV per atom in nine of ten, but about one magnetic run in fifty ended in another state."}, "notes": ["A learned potential took the relaxation's first steps, and DFT finished it. No distortion of lower symmetry was looked for, except any that an order of spins or orbitals brings, so the crystal may be unstable against one.", "The values with spin–orbit coupling rest on a further run, with no atom moved and the spins started along c. All the others leave it out.", "The hull is built from a list of measured and predicted phases of these elements, in the same method. Most of those were relaxed by a learned potential and then loosely by DFT, which in a few left the potential's cell as it was.", "The states at the Fermi level are averaged over about 0.1 eV.", "A label such as La1 counts that element's sites, in the structure's order.", "The formation energy is relative to double hcp La, hcp Mg and grey Sn.", "r²SCAN puts grey tin, the reference for Sn, about 0.1 eV per atom too far below white tin, the metal (against the real difference in Mehl et al., arXiv:2010.07168). So a metal's formation energy can be about 0.1 eV too high for each Sn atom, as our fit to measured intermetallics also finds, with a wide scatter. That changes its energy above the hull only where elemental Sn is a competing phase.", "r²SCAN can give a metal moments that are too large, or that the real one lacks, and can choose the wrong order."], "values": {"formation_energy_eV_per_atom": -0.254, "energy_above_hull_meV_per_atom": 90, "cohesive_energy_eV_per_atom": 3.55, "band_gap_eV": 0.0, "states_at_fermi_level_per_eV_per_atom": 1.02, "unenhanced_sommerfeld_coefficient_mJ_per_K2_per_mol_of_atoms": 2.41, "density_g_per_cm3": 5.53, "volume_Å3_per_atom": 32.37, "magnetic_order": "antiferromagnetic", "kind_of_order_is_decided_in_this_method": true, "net_moment_μB_per_formula_unit": 0.0, "formation_energy_with_spin_orbit_eV_per_atom": -0.255, "band_gap_with_spin_orbit_eV": 0.0, "states_at_fermi_level_with_spin_orbit_per_eV_per_atom": 1.02, "dimensions_of_bonding": 3, "is_polar": false, "nearest_neighbours_Å": {"La–La": 3.49, "La–Mg": 3.49, "La–Sn": 3.49}, "neighbours": {"La1": "8 La at 3.49 Å and 2 Sn at 3.74 Å", "La2": "4 La (2 at 3.49 and 2 at 3.74 Å), 4 Mg at 3.49 Å and 2 Sn at 3.49 Å", "Mg": "8 La at 3.49 Å", "Sn": "10 La (8 at 3.49 and 2 at 3.74 Å)"}, "shortest_distances_of_other_pairs_Å": {"Mg–Mg": 3.74}, "lowest_mixture_of_other_formulas": [{"formula": "LaMg", "space_group": "Pm-3m", "share_of_atoms": 0.389, "formation_energy_eV_per_atom": -0.125, "structure_is_from": "the Materials Project"}, {"formula": "La5Sn3", "space_group": "P6_3/mcm", "share_of_atoms": 0.333, "formation_energy_eV_per_atom": -0.832, "structure_is_from": "the Materials Project"}, {"formula": "La4Mg", "space_group": "I4/mmm", "share_of_atoms": 0.278, "formation_energy_eV_per_atom": -0.065, "structure_is_from": "the Materials Project"}], "energy_above_that_mixture_meV_per_atom": 90}, "structure": {"cell": {"a": 8.32, "c": 7.482}, "sites": [["La", "2a", 0, 0, 0], ["La", "8f", 0.25, 0.25, 0.25], ["Mg", "4c", 0, 0.5, 0], ["Sn", "2b", 0, 0, 0.5]], "relaxed_in": "r²SCAN", "before_relaxation": {"source": "a calculated one from the Alexandria database", "space_group": "I4/mmm", "cell": {"a": 8.23, "c": 7.562}, "sites": [["La", "2a", 0, 0, 0], ["La", "8f", 0.25, 0.25, 0.25], ["Mg", "4c", 0, 0.5, 0], ["Sn", "2b", 0, 0, 0.5]]}}, "notes_on_the_results": {"notes": ["Another structure of this formula, one built by analogy with a form of La₅Zn₂Sn, in space group I4/mcm, lies 17 meV per atom below the crystal. That structure has a formation energy of −0.271 eV per atom and 33.0 Å³ per atom, and is listed with 16 atoms in its primitive cell. On its own mesh of k-points, that structure's gap is zero in r²SCAN."]}, "run_times": {"relaxation_and_ground_state": ["The learned potential PET-MAD, first guess at the structure, which DFT may not use (8 atoms): 12 s on 4 vCPUs (AMD EPYC).", "r²SCAN single point, 14 runs: from 8 s (8 atoms, 192 k-points, light settings) to 2.2 min (8 atoms, 5×5×5 k-mesh, spin-polarised, light settings) on 4 vCPUs, summing to 9.3 min.", "r²SCAN single point, 3 runs (16 atoms, spin-polarised): from 17 s (180 k-points) to 20 s (96 k-points, light settings) on 16 vCPUs (AMD EPYC), summing to 56 s.", "r²SCAN relaxation, 5 runs (spin-polarised, 5 steps): from 15 s (8 atoms, 192 k-points) to 30 s (16 atoms, 180 k-points) on 16 vCPUs (AMD EPYC), summing to 95 s.", "r²SCAN single point with band energies (16 atoms, 180 k-points, bands at 54 k-points, spin-polarised): 38 s on 16 vCPUs (AMD EPYC).", "r²SCAN single point with density of states (16 atoms, 36 k-points, 288-point k-mesh for the density of states, spin-polarised): 23 s on 16 vCPUs (AMD EPYC).", "r²SCAN+SOC single point with density of states (16 atoms, 36 k-points, 288-point k-mesh for the density of states): 69 s on 16 vCPUs (AMD EPYC).", "Together these used 1.9 vCPU-hours."]}}